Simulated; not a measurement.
{"formula": "ZnRhF6", "space_group": "R-3", "property": "magnetic ground state among collinear orders", "method": {"name": "r²SCAN", "program": "dft", "known_error": "On insulators without a U in our tests, it told rightly whether a magnet has a net moment or is an antiferromagnet in 124 of 135, missed measured ordered moments by 0.4 μB on average, and gave an order to 9 of 22 that really have none. Its competing phases and elements may have used any of our builds. Put on one zero, their energies agreed within 0.13 meV per atom in nine of ten, but about one magnetic run in fifty ended in another state."}, "notes": ["The moments are spins alone, and a site's is that within a sphere whose radius is about 0.4 of its atom's shortest bond. That holds only a third to three quarters of a 4d or 5d ion's spin."], "caution": "Some of these results are doubtful; see the notes after them.", "values": {"magnetic_order": "ferromagnetic", "kind_of_order_is_decided_in_this_method": false, "net_moment_μB_per_formula_unit": 1.0, "magnetisation_T": 0.12, "site_moments_μB": {"Rh": 0.58, "F": 0.04}, "list_of_orders": [{"order": "spins opposed in 2/3 of the Rh–Rh pairs at 4.98 Å and 1/3 at 5.39 Å", "energy_meV_per_magnetic_atom": -0.2}, {"order": "parallel spins", "energy_meV_per_magnetic_atom": 0}, {"order": "spins opposed in 2/3 of the Rh–Rh pairs at 4.98 Å and 2/3 at 5.39 Å", "energy_meV_per_magnetic_atom": 0.2}, {"order": "spins opposed in none of the Rh–Rh pairs at 4.98 Å and all at 5.39 Å", "energy_meV_per_magnetic_atom": 0.3}]}, "structure": {"cell": {"a": 4.979, "c": 13.662}, "sites": [["Zn", "3a", 0, 0, 0], ["Rh", "3b", 0, 0, 0.5], ["F", "18f", 0.0118, 0.3628, 0.2486]], "relaxed_in": "r²SCAN", "starting_structure": "a calculated one from the Open Quantum Materials Database"}, "ground_state": {"method": "r²SCAN", "program": "dft", "energy_above_hull_meV_per_atom": 0}, "notes_on_the_results": {"notes": ["By their coarse meshes of k-points, the list's energies can be several meV off.", "The lowest orders that were compared lie within 1 meV per magnetic atom of each other, so in this method the crystal would order only below about 10 K, if at all, unless other pairs of spins couple more strongly.", "The crystal's relaxation began in space group P-1 with 8 atoms in the primitive cell, and ended within 0.03 Å of the higher symmetry of space group R-3.", "The magnetic order is undecided, since the lowest states are too close to rank with confidence. One of them has opposed spins and no net moment, and the values are for another.", "No state is clearly lower than this one, of those found from nine collinear starts. The list's distances and energies, per Rh, are from rougher runs with fewer k-points, on the structure relaxed from parallel spins. With the two compared states relaxed and with the full k-points, the best other state lies 0.2 meV per Rh lower. That is so slight that parallel spins are shown by convention. The gap depends on the order: in r²SCAN and on the same k-points, another state, with opposed spins and no net moment, has a gap that is 0.06 eV wider. The list leaves out the state without moments, which lies at +224.", "Without a U, the gap in r²SCAN of a compound with moments on an open d shell can be several times too narrow.", "The ground state leaves out spin–orbit coupling, which is strong on Rh, and can change or remove the moments, and with them the order and any gap."]}}